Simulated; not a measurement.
{"formula": "TaPt5Zn4", "space_group": "P4/mmm", "property": "Bader charges", "method": {"name": "r²SCAN, with Bader's analysis of the density", "program": "our DFT code", "known_error": "In our tests on over 100 crystals, our DFT code's and VASP's mean charges of an element differed by 0.01 e in the median, and by about 0.3 e at most, in perchlorates, where our DFT code's match a calculation with all the electrons."}, "notes": ["Sites are numbered by element in the order of the structure's list, and are given only where an element's atoms differ by 0.05 e or more.", "A Bader charge is not an oxidation state: in a salt it's usually smaller, and in an alloy it also counts how the atoms share the space.", "Our own script averages the atoms' charges, and gives any maximum of the density on a bond between two like atoms of a non-metal or metalloid to those atoms.", "Electrons between the atoms, as in an electride, count as an atom's unless the density has a maximum there.", "The values leave out spin–orbit coupling."], "values": {"mean_charges_e": {"Ta": 1.3, "Pt": -0.78, "Zn": 0.64}, "charges_of_unlike_sites_e": {"Pt1": -0.67, "Pt2": -0.93, "Pt3": -0.67}, "mean_basin_volumes_Å3": {"Ta": 13.0, "Pt": 18.4, "Zn": 10.2}}, "structure": {"cell": {"a": 2.849, "c": 17.945}, "sites": [["Ta", "1a", 0, 0, 0], ["Pt", "1d", 0.5, 0.5, 0.5], ["Pt", "2h", 0.5, 0.5, 0.1087], ["Pt", "2h", 0.5, 0.5, 0.3055], ["Zn", "2g", 0, 0, 0.2095], ["Zn", "2g", 0, 0, 0.4028]], "relaxed_in": "r²SCAN", "starting_structure": "a calculated one from the Alexandria database"}, "ground_state": {"method": "r²SCAN", "program": "our DFT code", "energy_above_hull_meV_per_atom": 8, "magnetic_order": "none"}, "run_times": {"this_property": ["Our DFT code, r²SCAN single point with Bader charges (10 atoms, 576 k-points): 33 s on 4 vCPUs (AMD EPYC)."]}}